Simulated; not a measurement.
{"formula": "Sr2Eu2Bi2O", "space_group": "I4/mmm", "property": "magnetic ground state among collinear orders", "method": {"name": "r²SCAN+rVV10", "program": "dft", "known_error": "On compounds whose moments are Eu's in our tests, it told rightly whether a magnet has a net moment or is an antiferromagnet in 40 of 65, gave a net moment to 25 of the 51 antiferromagnets, and gave moments to all 6 that have no magnetic order. Its competing phases and elements may have used any of our builds. Put on one zero, their energies agreed within 0.13 meV per atom in nine of ten, but about one magnetic run in fifty ended in another state."}, "notes": ["The moments are spins alone, and a site's is that within a sphere whose radius is about 0.4 of its atom's shortest bond.", "The values with spin–orbit coupling rest on a further run, with no atom moved and the spins started along c. All the others leave it out.", "The polarisation is averaged over about 0.1 eV.", "r²SCAN can make the volume of a compound of divalent Eu 5% too small."], "caution": "Some of these results are doubtful; see the notes after them.", "structure": {"cell": {"a": 4.928, "c": 17.328}, "sites": [["Sr", "4e", 0, 0, 0.1664], ["Eu", "4c", 0, 0.5, 0], ["Bi", "4e", 0, 0, 0.3632], ["O", "2a", 0, 0, 0]], "relaxed_in": "r²SCAN+rVV10", "starting_structure": "a calculated one, made by putting other elements into a structure from the Materials Project or the Crystallography Open Database and relaxing it with the learned potential PET-OMat"}, "values": {"magnetic_order": "ferromagnetic", "kind_of_order_is_decided_in_this_method": false, "net_moment_μB_per_formula_unit": 14.0, "magnetisation_T": 0.78, "site_moments_μB": {"Eu": 6.67, "Bi": -0.06, "O": -0.08}, "spin_polarisation_at_fermi_level_percent": 99, "whole_band_gap_of_the_insulating_spin_eV": 1.22, "with_spin_orbit": {"sizes_of_spin_moments_μB": {"Eu": 6.64}, "net_spin_moment_μB_per_formula_unit": 13.97}, "without_it_on_the_same_k_points": {"sizes_of_spin_moments_μB": {"Eu": 6.67}, "net_spin_moment_μB_per_formula_unit": 14.0}, "list_of_orders": [{"order": "parallel spins", "energy_meV_per_magnetic_atom": 0}, {"order": "spins opposed in none of the Eu–Eu pairs at 3.48 Å, none of the bridged Eu–Eu pairs at 4.93 Å and all of the Eu–Eu pairs at 8.66 Å", "energy_meV_per_magnetic_atom": 0.2}, {"order": "spins opposed in 1/4 of the Eu–Eu pairs at 3.48 Å, half of the bridged Eu–Eu pairs at 4.93 Å and none of the Eu–Eu pairs at 8.66 Å", "energy_meV_per_magnetic_atom": 23}, {"order": "spins opposed in half of the Eu–Eu pairs at 3.48 Å, all of the bridged Eu–Eu pairs at 4.93 Å and half of the Eu–Eu pairs at 8.66 Å", "energy_meV_per_magnetic_atom": 37}]}, "ground_state": {"method": "r²SCAN+rVV10", "program": "dft", "energy_above_hull_meV_per_atom": 0}, "notes_on_the_results": {"notes": ["By their coarse meshes of k-points, the list's energies can be several meV off.", "The magnetic order is undecided, since the lowest states are too close to rank with confidence. One of them has opposed spins and no net moment, and the values are for another. The pairs that O bridges at over 140° are Eu–O–Eu at 4.93 Å (180°).", "This is the lowest state found from nine collinear starts. The list's distances and energies, per Eu, are from rougher runs with fewer k-points, on the structure relaxed from parallel spins. With the full k-points, and relaxed only where that promised a gain, the best other state lies within 0.1 meV per Eu of it. The list leaves out further states, from +37 up.", "It is a half-metal, with its gap in the minority spin. r²SCAN puts europium's filled 4f states too high, which often closes a gap, and then makes its magnetic order and spin polarisation unreliable. In that functional the crystal's electrons nearly fill whole bands, so the real one may well be a semiconductor.", "Spin–orbit coupling takes the ground state's density of states at the Fermi level from 0.07 to 0.20 per eV per atom.", "r²SCAN+rVV10 can choose the wrong magnetic order in a metal."]}}